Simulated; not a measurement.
{"formula": "C9H18B10", "space_group": "P-1", "property": "relaxed structure and formation energy", "method": {"name": "r²SCAN+rVV10", "program": "dft", "known_error": "On molecular and organic crystals with hydrogen in our tests, none with a Hubbard U, it put 14 formation energies 0.1 eV per atom below their measured enthalpies, and made volumes 5% too small, on average. Its competing phases and elements may have used any of our builds. Put on one zero, their energies agreed within 0.13 meV per atom in nine of ten, but about one magnetic run in fifty ended in another state."}, "notes": ["The hull is built from a list of measured and predicted phases of these elements, in the same method. Most of those were relaxed by a learned potential and then loosely by DFT, which in a few left the potential's cell as it was.", "The formation energy leaves out zero-point energy, which matters with so much hydrogen.", "The cohesive energy is relative to free atoms, and not to free molecules.", "An organic compound can lie far above the hull and still keep, since its bonds change only over high barriers.", "The groups are judged by their atoms' distances, and leave out bonds to metals.", "A label such as C1 counts that element's sites, in the structure's order.", "Our list of phases has no other structure of this formula, so none was compared.", "In a crystal of molecules, the gap in r²SCAN+rVV10 was typically 35 to 45% narrower than by G₀W₀ in our tests."], "structure": {"cell": {"a": 6.557, "b": 10.101, "c": 10.318, "alpha": 89.3, "beta": 74.73, "gamma": 83.9}, "sites": [["C", "2i", 0.0002, 0.2267, 0.2912], ["C", "2i", 0.0483, 0.3383, 0.357], ["C", "2i", 0.1009, 0.1856, 0.1642], ["C", "2i", 0.2491, 0.2715, 0.074], ["C", "2i", 0.2458, 0.3808, 0.3351], ["C", "2i", 0.2882, 0.2441, 0.9232], ["C", "2i", 0.3443, 0.2091, 0.6179], ["C", "2i", 0.4354, 0.3205, 0.2434], ["C", "2i", 0.4425, 0.2588, 0.1266], ["H", "2i", 0.0033, 0.3608, 0.6523], ["H", "2i", 0.0378, 0.0697, 0.6805], ["H", "2i", 0.075, 0.6178, 0.558], ["H", "2i", 0.0744, 0.0911, 0.1266], ["H", "2i", 0.1025, 0.7521, 0.0543], ["H", "2i", 0.1218, 0.8312, 0.6504], ["H", "2i", 0.1436, 0.4802, 0.8922], ["H", "2i", 0.1768, 0.3749, 0.0925], ["H", "2i", 0.1994, 0.0047, 0.9371], ["H", "2i", 0.2653, 0.4556, 0.4043], ["H", "2i", 0.2622, 0.7947, 0.4071], ["H", "2i", 0.3626, 0.1975, 0.5112], ["H", "2i", 0.3696, 0.911, 0.1158], ["H", "2i", 0.4055, 0.6161, 0.1423], ["H", "2i", 0.4348, 0.4453, 0.5969], ["H", "2i", 0.4162, 0.677, 0.7286], ["H", "2i", 0.4131, 0.7985, 0.93], ["H", "2i", 0.4923, 0.9725, 0.6449], ["B", "2i", 0.0663, 0.2381, 0.8671], ["B", "2i", 0.1275, 0.3081, 0.7059], ["B", "2i", 0.1481, 0.1329, 0.7234], ["B", "2i", 0.2135, 0.3777, 0.8351], ["B", "2i", 0.2473, 0.0937, 0.8637], ["B", "2i", 0.3868, 0.3585, 0.6732], ["B", "2i", 0.4207, 0.0751, 0.7014], ["B", "2i", 0.4316, 0.7852, 0.3292], ["B", "2i", 0.4852, 0.3199, 0.8148], ["B", "2i", 0.4942, 0.8559, 0.1681]], "relaxed_in": "r²SCAN+rVV10", "before_relaxation": {"source": "a measured one from the Crystallography Open Database", "space_group": "P-1", "cell": {"a": 6.681, "b": 10.294, "c": 10.396, "alpha": 89.34, "beta": 74.61, "gamma": 83.37}, "sites": [["C", "2i", 0.0106, 0.2291, 0.289], ["C", "2i", 0.0593, 0.3415, 0.3524], ["C", "2i", 0.1033, 0.1887, 0.1627], ["C", "2i", 0.2511, 0.2712, 0.0712], ["C", "2i", 0.2515, 0.3824, 0.3286], ["C", "2i", 0.2876, 0.2425, 0.9206], ["C", "2i", 0.3423, 0.2053, 0.6171], ["C", "2i", 0.4395, 0.3207, 0.2359], ["C", "2i", 0.4449, 0.261, 0.1205], ["H", "2i", 0.016, 0.3482, 0.6561], ["H", "2i", 0.049, 0.0751, 0.6838], ["H", "2i", 0.05, 0.617, 0.5715], ["H", "2i", 0.076, 0.1071, 0.1284], ["H", "2i", 0.084, 0.7565, 0.0642], ["H", "2i", 0.099, 0.82, 0.6558], ["H", "2i", 0.144, 0.466, 0.8849], ["H", "2i", 0.185, 0.3631, 0.0854], ["H", "2i", 0.203, 0.0147, 0.9315], ["H", "2i", 0.267, 0.4536, 0.3873], ["H", "2i", 0.287, 0.798, 0.4002], ["H", "2i", 0.36, 0.1917, 0.5204], ["H", "2i", 0.382, 0.9036, 0.1233], ["H", "2i", 0.421, 0.6237, 0.1515], ["H", "2i", 0.425, 0.428, 0.6012], ["H", "2i", 0.428, 0.6761, 0.7404], ["H", "2i", 0.429, 0.7864, 0.9314], ["H", "2i", 0.483, 0.9813, 0.649], ["B", "2i", 0.0684, 0.2358, 0.8658], ["B", "2i", 0.1271, 0.3036, 0.7051], ["B", "2i", 0.1496, 0.1308, 0.7233], ["B", "2i", 0.2116, 0.3738, 0.8326], ["B", "2i", 0.2492, 0.0932, 0.8628], ["B", "2i", 0.3822, 0.3535, 0.6709], ["B", "2i", 0.4196, 0.0737, 0.7011], ["B", "2i", 0.4363, 0.7884, 0.3309], ["B", "2i", 0.4805, 0.3166, 0.8117], ["B", "2i", 0.4961, 0.8569, 0.1703]]}}, "values": {"formation_energy_eV_per_atom": -0.067, "energy_above_hull_meV_per_atom": 133, "cohesive_energy_eV_per_atom": 4.78, "band_gap_eV": 3.7, "gap_is_direct": false, "least_direct_gap_eV": 3.72, "density_g_per_cm3": 1.19, "volume_Å3_per_atom": 8.86, "magnetic_order": "none", "covalent_groups_of_non_metals_per_formula_unit": {"C9H18B10": 1}, "dimensions_of_bonding": 0, "is_polar": false, "nearest_neighbours_Å": {"C–H": 1.08, "H–B": 1.18, "C–C": 1.35}, "neighbours": {"C1, C2, C3, C5, C8 and C9": "1 H at 1.08 to 1.09 Å and 2 C at 1.35 to 1.50 Å (C–C–C 120 to 125°)", "C4": "1 H at 1.10 Å and 3 C (2 at 1.50 and 1 at 1.53 Å)", "C6": "1 C at 1.53 Å and 5 B (2 at 1.71 and 3 at 1.72 Å)", "C7": "1 H at 1.08 Å and 5 B at 1.70 Å", "H1, H2, H5, H7, H9, H11, H13, H14, H15 and H18": "1 B at 1.18 Å", "H3, H4, H6, H8, H10, H12, H16 and H17": "1 C at 1.08 to 1.10 Å", "B1, B2, B3, B4, B5, B6, B7, B8, B9 and B10": "1 H at 1.18 Å, 1 C at 1.70 to 1.72 Å and 4 B at 1.75 to 1.78 Å"}, "lowest_mixture_of_other_formulas": [{"formula": "CH4", "space_group": "I-43m", "share_of_atoms": 0.608, "formation_energy_eV_per_atom": -0.258, "structure_is_from": "the Materials Project"}, {"formula": "B4C", "space_group": "Cm", "share_of_atoms": 0.338, "formation_energy_eV_per_atom": -0.13, "structure_is_from": "the Materials Project"}, {"formula": "C", "share_of_atoms": 0.054}], "energy_above_that_mixture_meV_per_atom": 133}, "measured": ["Measured at 91 K: a = 6.681 Å, b = 10.294 Å, c = 10.396 Å, α = 89.34°, β = 74.61° and γ = 83.37° (Inorganic Chemistry, 2001; COD 4319888). The relaxed volume is 4.3% smaller. In the measured cell, the relaxed fractional coordinates put every atom but H within 0.09 Å of its measured place, and every H within 0.20 Å. A measured place of H is often rough, above all where it was found with X-rays, which hardly see H and put it too near the atom that it is bonded to."], "notes_on_the_results": {"notes": ["DFT reaches this structure both by itself and after a learned potential has taken the relaxation's first steps. No distortion of lower symmetry was looked for, except any that an order of spins or orbitals brings, so the crystal may be unstable against one.", "The strongest bonds, judged by their lengths, form separate C₉H₁₈B₁₀ groups, and the shortest contact between those is H–H at 2.20 Å. Between atoms other than H it is C–C at 3.55 Å.", "The formation energy is relative to graphite, H₂ molecules and α-rhombohedral B.", "No moments survive from a start with parallel spins.", "The band gap is indirect, from a point near k = (0.1, 0.33, 0.4) to the zone-boundary point k = (0.5, 0.5, 0.5). The least direct gap lies at the zone-boundary point k = (0.5, 0.5, 0.5). Here k is in the reciprocal axes of the conventional cell."]}, "run_times": {"relaxation_and_ground_state": ["The learned potential PET-MAD, first guess at the structure, which DFT may not use (74 atoms): 51 s on 4 vCPUs (AMD EPYC).", "r²SCAN+rVV10 single point, 2 runs (74 atoms, 18 k-points, spin-polarised): 17 to 25 s each on 16 vCPUs.", "r²SCAN+rVV10 relaxation, 5 runs (74 atoms): from 17 s (12 k-points, 9 steps) to 35 s (12 k-points, 7 steps) on 16 vCPUs, summing to 2.0 min.", "r²SCAN+rVV10 single point with band energies, 2 runs (74 atoms, 16 k-points): 17 s (bands at 37 k-points) and 27 s (bands at 96 k-points) on 16 vCPUs (AMD EPYC).", "Together these used 58 vCPU-minutes."]}}